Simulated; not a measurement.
{"formula": "Sc2NiPd", "space_group": "Fm-3m", "property": "relaxed structure and formation energy", "method": {"name": "r²SCAN", "program": "dft", "known_error": "On alloys and other crystals with few anions or none in our tests, it missed measured formation enthalpies by 0.05 eV per atom and volumes by 1.5% on average. Its competing phases and elements may have used any of our builds. Put on one zero, their energies agreed within 0.13 meV per atom in nine of ten, but about one magnetic run in fifty ended in another state."}, "notes": ["A learned potential took the relaxation's first steps, and DFT finished it. No distortion of lower symmetry was looked for, except any that an order of spins or orbitals brings, so the crystal may be unstable against one.", "The hull is built from a list of measured and predicted phases of these elements, in the same method. Most of those were relaxed by a learned potential and then loosely by DFT, which in a few left the potential's cell as it was.", "In our tests the cohesive energies of 22 transition metals missed by 0.4 eV per atom on average, and a compound carries its elements' errors in proportion.", "The states at the Fermi level are averaged over about 0.1 eV.", "The formation energy is relative to hcp Sc (ferromagnetic in r²SCAN, unlike the real metal; the moments lower that metal by about 40 meV per Sc atom), ferromagnetic fcc Ni and fcc Pd (ferromagnetic in r²SCAN, unlike the real metal; the moments lower that metal by about 10 meV per Pd atom).", "The relaxed crystal is itself among the listed phases, one from the Materials Project."], "structure": {"cell": {"a": 6.454}, "sites": [["Sc", "8c", 0.25, 0.25, 0.25], ["Ni", "4a", 0, 0, 0], ["Pd", "4b", 0.5, 0.5, 0.5]], "relaxed_in": "r²SCAN", "before_relaxation": {"source": "a calculated one from the Alexandria database", "space_group": "Fm-3m", "cell": {"a": 6.505}, "sites": [["Sc", "8c", 0.25, 0.25, 0.25], ["Ni", "4a", 0, 0, 0], ["Pd", "4b", 0.5, 0.5, 0.5]]}}, "values": {"formation_energy_eV_per_atom": -0.667, "energy_above_hull_meV_per_atom": 20, "cohesive_energy_eV_per_atom": 4.87, "band_gap_eV": 0.0, "states_at_fermi_level_per_eV_per_atom": 0.62, "unenhanced_sommerfeld_coefficient_mJ_per_K2_per_mol_of_atoms": 1.47, "density_g_per_cm3": 6.3, "volume_Å3_per_atom": 16.8, "magnetic_order": "none", "dimensions_of_bonding": 3, "is_polar": false, "nearest_neighbours_Å": {"Sc–Ni": 2.79, "Sc–Pd": 2.79}, "neighbours": {"Sc": "4 Pd at 2.79 Å, 4 Ni at 2.79 Å and 6 Sc at 3.23 Å", "Ni": "8 Sc at 2.79 Å and 6 Pd at 3.23 Å", "Pd": "8 Sc at 2.79 Å and 6 Ni at 3.23 Å"}, "lowest_mixture_of_other_formulas": [{"formula": "ScNi", "space_group": "Pm-3m", "share_of_atoms": 0.5, "formation_energy_eV_per_atom": -0.466, "structure_is_from": "the Materials Project"}, {"formula": "ScPd", "space_group": "Pm-3m", "share_of_atoms": 0.5, "formation_energy_eV_per_atom": -0.908, "structure_is_from": "the Materials Project"}], "energy_above_that_mixture_meV_per_atom": 20}, "notes_on_the_results": {"notes": ["Another structure of this formula, one from Alexandria in space group P4/mmm, lies 19 meV per atom below the crystal. That structure has a formation energy of −0.686 eV per atom and 16.7 Å³ per atom, and is listed with 4 atoms in its primitive cell. On its own mesh of k-points, that structure's gap is zero in r²SCAN.", "No lower state came from starting with parallel or opposed spins."]}, "run_times": {"relaxation_and_ground_state": ["The learned potential PET-OMat, first guess at the structure, which DFT may not use (4 atoms): 10 s on 4 vCPUs (AMD EPYC).", "r²SCAN single point, 7 runs: from 6 s (4 atoms, 8×8×8 k-mesh, light settings) to 27 s (8 atoms, 256 k-points, spin-polarised, light settings) on 4 vCPUs (Intel Xeon), summing to 83 s.", "r²SCAN relaxation, 2 runs (4 atoms, 4 steps): 12 s (8×8×8 k-mesh) and 17 s (15×15×15 k-mesh) on 4 vCPUs (Intel Xeon).", "r²SCAN single point with band energies (4 atoms, 9×9×9 k-mesh, bands at 132 k-points): 10 s on 4 vCPUs (Intel Xeon).", "Together these used 8.8 vCPU-minutes."]}}